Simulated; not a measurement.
{"formula": "K3Zn2HF6", "space_group": "I4/mmm", "property": "effective masses", "method": {"name": "r²SCAN without spin–orbit coupling or phonons, as the bare bands' conductivity masses, averaged over each edge's carriers at 300 K", "program": "The DFT code and BoltzTraP2 26.3.1", "known_error": "We have no test on bands as narrow as its holes', whose masses depend strongly on the functional, and whose real carriers often hop as small polarons, while in our tests the electrons' masses of 12 semiconductors were 8% off HSE06's."}, "notes": ["A carrier's mass is the harmonic mean over directions.", "The distance to the next band is the least at one k-point, among the states within 0.1 eV of the edge.", "Values are capped at 50 mₑ. A heavier mass is only rough, and the interpolation's noise can make it far too light.", "Coordinates of k are in the reciprocal axes of the conventional cell.", "The remaining notes are on the crystal's structure and ground state.", "The gap of a halide in r²SCAN is typically 25 to 35% too narrow, by our tests."], "values": {"electron_mass_mₑ": 0.6, "electron_masses_by_direction_mₑ": {"in the ab plane": 0.57, "along c": 0.66}, "electron_density_of_states_mass_mₑ": 0.59, "effective_density_of_conduction_states_at_300_K_per_cm3": 1.1e+19, "conduction_bottom_at": "zone-boundary point k = (0, 0, 1)", "distance_to_the_next_conduction_band_eV": 1.81, "hole_mass_mₑ": 4.5, "hole_masses_by_direction_mₑ": {"in the ab plane": 3.0, "along c": "over 50"}, "hole_density_of_states_mass_mₑ": 5.6, "effective_density_of_valence_states_at_300_K_per_cm3": 3.4e+20, "valence_top_at": "zone-boundary point k = (0.5, 0.5, 0.5)", "distance_to_the_next_valence_band_eV": 1.23}, "structure": {"cell": {"a": 4.141, "c": 19.905}, "sites": [["K", "2a", 0, 0, 0], ["K", "4e", 0, 0, 0.1822], ["Zn", "4e", 0, 0, 0.4128], ["H", "2b", 0, 0, 0.5], ["F", "4e", 0, 0, 0.3127], ["F", "8g", 0, 0.5, 0.0904]], "relaxed_in": "r²SCAN", "starting_structure": "a calculated one, made by putting other elements into a structure from the Materials Project or the Crystallography Open Database and relaxing it with the learned potential PET-OMat"}, "ground_state": {"method": "r²SCAN", "program": "dft", "energy_above_hull_meV_per_atom": 28, "magnetic_order": "none"}, "notes_on_the_results": {"notes": ["Holes, whose edge lies at the zone-boundary point k = (0.5, 0.5, 0.5): 3.02 mₑ in the ab plane and 4600 along c, with a harmonic mean of 4.53. Their density-of-states mass, with all bands and valleys, is 5.64 mₑ. At the edge's own wavevector, the next band lies 1.23 eV lower. Among the states within 0.1 eV of the edge, that vertical distance is no smaller."]}, "run_times": {"this_property": ["r²SCAN single point with band energies, 2 runs (12 atoms, 64 k-points): 10 s (bands at 48 k-points) and 10 s (bands at 39 k-points) on 4 vCPUs (Intel Xeon).", "r²SCAN single point with band energies, 3 runs (12 atoms, 64 k-points): from 7 s to 16 s (both of those: bands at 320 k-points) on 16 vCPUs (Intel Xeon), summing to 33 s.", "BoltzTraP2, band interpolation and Boltzmann transport (12 atoms, 2 bands, 248 irreducible k-points): 3 s on 4 vCPUs (Intel Xeon).", "Together these used 10 vCPU-minutes."]}}